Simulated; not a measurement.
{"formula": "Ti3VMo", "space_group": "C2/m", "property": "magnetic ground state among collinear orders", "method": {"name": "r²SCAN", "program": "dft", "known_error": "On metals of V to Ni other than oxides and halides in our tests, it told rightly whether a magnet has a net moment or is an antiferromagnet in 82 of 96, made strong magnets' net moments 14% too large on average, and gave moments to 13 of 22 that have no magnetic order. Its competing phases and elements may have used any of our builds. Put on one zero, their energies agreed within 0.13 meV per atom in nine of ten, but about one magnetic run in fifty ended in another state."}, "notes": ["The moments are spins alone, and a site's is that within a sphere whose radius is about 0.4 of its atom's shortest bond.", "A label such as Ti1 counts that element's sites, in the structure's order.", "Plain r²SCAN's moments in the antiferromagnetic metals that we tested were about right where the measured ones are large, but 1 to 2 μB too high where those are about 2 μB or less. Plain r²SCAN also gives moments, small or large, to many metals that have no magnetic order."], "caution": "Some of these results are doubtful; see the notes after them.", "values": {"magnetic_order": "antiferromagnetic", "kind_of_order_is_decided_in_this_method": true, "net_moment_μB_per_formula_unit": 0.0, "site_moments_μB": {"Ti1": [0.08, -0.08], "Ti2": [0.8, -0.8], "Ti3": [0.44, -0.44], "V": [1.53, -1.53], "Mo": [0.25, -0.25]}, "list_of_orders": [{"order": "the ground state's order (spins opposed in none of the Ti2–V pairs at 2.75 Å and all of the V–V pairs at 2.94 Å)", "energy_meV_per_magnetic_atom": -51}, {"order": "spins opposed in all of the Ti1–V pairs at 2.73 Å, 1/3 of the Ti1–Ti2 pairs at 2.74 Å, all of the Ti2–V pairs at 2.75 Å and all of the V–V pairs at 2.94 Å (0.6 μB on Ti)", "energy_meV_per_magnetic_atom": -24}, {"order": "spins opposed in all of the Ti1–V pairs at 2.73 Å, none of the Ti1–Ti2 pairs at 2.74 Å, all of the Ti2–V pairs at 2.75 Å and none of the V–V pairs at 2.94 Å", "energy_meV_per_magnetic_atom": 0}]}, "structure": {"cell": {"a": 9.488, "b": 4.436, "c": 8.024, "beta": 107.42}, "sites": [["Ti", "4i", 0.154, 0, 0.0492], ["Ti", "4i", 0.2412, 0, 0.7532], ["Ti", "4i", 0.3443, 0, 0.4559], ["V", "4i", 0.4552, 0, 0.16], ["Mo", "4i", 0.0495, 0, 0.3459]], "relaxed_in": "r²SCAN", "starting_structure": "a calculated one from the Alexandria database"}, "ground_state": {"method": "r²SCAN", "program": "dft", "energy_above_hull_meV_per_atom": 56}, "notes_on_the_results": {"notes": ["By their coarse meshes of k-points, the list's energies can be several meV off.", "Another structure of this formula, one from Alexandria in space group P2_1/m, lies 48 meV per atom below the crystal.", "Spins are parallel out to 2.75 Å, and opposed in all of the V–V pairs at 2.94 Å and in all of the Ti2–V pairs at 3.11 Å. That leaves out the Ti atoms with smaller moments.", "This is the lowest state found from 57 collinear starts. The list's distances and energies, per magnetic atom, are from rougher runs with fewer k-points, on one structure close to the final one. With the two compared states relaxed and with the full k-points, this state lies 30 meV per magnetic atom below the state that parallel spins led to. Some spins of a parallel start turned over by themselves, so there is no relaxed parallel state to compare with. The list leaves out further states, from +10.4 up. The atoms that count as magnetic here are 1/3 of the Ti and all of the V."]}}